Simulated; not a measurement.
{"formula": "FeNiPt", "space_group": "Amm2", "property": "orbital make-up of the electronic states", "method": {"name": "r²SCAN, with Löwdin's projections of the states", "program": "our DFT code", "known_error": "In our tests on 61 crystals, our DFT code and VASP agreed within 0.05 eV on a centre and 1 point on a share nine times in ten, but another choice of orbitals often changes a share by 10 to 60% of itself, and typically moves a centre by 0.1 eV, or by 0.3 for an early metal's d and 0.7 for a metal's p."}, "notes": ["Our DFT code projects the states on free atoms' orbitals, made orthogonal by Löwdin's method, and our own script averages over energy, so counts and shares are approximate.", "A shell's centre is the mean energy of the middle 80% of its filled states, over all its element's atoms, and its marks are the means around their 10% and 90% points. Its count includes its share of the bonds, so a formally empty shell has one too.", "Energies are from the Fermi level, and states are counted down to −12 eV. A shell may have gaps between its marks, so its centre is a mean and needn't be a level. Weight in a distant band can pull a mark far out, and the centre too.", "Densities of states are of both spins, and are converged to about 5%, except beside narrow peaks and in dips. Those at the Fermi level are averaged over about 0.1 eV, so beside a steep edge they take in its tail.", "The rest of the states lies in shells that aren't named, such as most elements' outer s, or in no orbital, as between the atoms. Most metals' empty p shells aren't projected on, so their neighbours' counts and shares take in part of that weight.", "These states are calculated without spin–orbit coupling, which would split Pt 5d.", "The remaining notes are on the crystal's structure and ground state.", "r²SCAN puts the magnetic metals Cr, Fe and Co too low in energy beside many of their compounds, so one that has been made can seem unstable, most of all where that element is among its competing phases.", "r²SCAN can give a metal moments that are too large, or that the real one lacks, and can choose the wrong order."], "structure": {"cell": {"a": 3.783, "b": 3.625, "c": 11.228}, "sites": [["Fe", "2a", 0, 0, 0], ["Fe", "2b", 0.5, 0, 0.1752], ["Ni", "2a", 0, 0, 0.3458], ["Ni", "2b", 0.5, 0, 0.5087], ["Pt", "2a", 0, 0, 0.6663], ["Pt", "2b", 0.5, 0, 0.8443]], "relaxed_in": "r²SCAN", "starting_structure": "a calculated one from the Alexandria database"}, "values": {"filled_shells": {"Fe 3d": {"electrons_per_atom": 6.5, "centre_eV": -3.62, "lower_mark_eV": -5.7, "upper_mark_eV": -1.1}, "Ni 3d": {"electrons_per_atom": 8.8, "centre_eV": -2.18, "lower_mark_eV": -4.4, "upper_mark_eV": -0.9}, "Pt 5d": {"electrons_per_atom": 9.1, "centre_eV": -3.99, "lower_mark_eV": -6.1, "upper_mark_eV": -1.3}}, "states_at_the_fermi_level_per_eV_per_atom": 0.59, "mean_states_per_eV_per_atom_in_ranges_from_the_fermi_level": {"−1.5 to 0 eV": 1.13, "−0.3 to 0 eV": 0.52, "0 to 0.3 eV": 0.77, "0 to 1.5 eV": 0.92}, "shares_at_the_fermi_level_percent": {"Fe 3d": 41, "Ni 3d": 29, "Pt 5d": 14, "the rest": 16}, "states_at_the_fermi_level_per_eV_per_atom_of_its_element": {"Fe 3d": 0.74, "Ni 3d": 0.52, "Pt 5d": 0.24}}, "ground_state": {"method": "r²SCAN", "program": "our DFT code", "energy_above_hull_meV_per_atom": 36, "magnetic_order": "ferromagnetic"}, "notes_on_the_results": {"notes": ["Within 1.5 eV of the Fermi level the density of states, per eV and atom and averaged over about 0.1 eV, is highest (2.19) at −1.30 eV. Within 1.5 eV of the Fermi level it is lowest (0.50) at −0.35 eV."]}, "run_times": {"this_property": ["Our DFT code, r²SCAN single point with density of states (6 atoms, 900 k-points, 6,137-point k-mesh for the density of states, spin-polarised): 83 s on 16 vCPUs (AMD EPYC)."]}}